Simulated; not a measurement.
{"formula": "Fe2Pd3Pt", "space_group": "Cmmm", "property": "optical response and colour of a metal", "method": {"name": "r²SCAN", "program": "dft", "known_error": "In our tests on 21 metals, its reflectance near 633 nm missed the measured one by 4 percentage points in the median, but by 19 to 28 in copper, TiN and AuAl₂, and in an earlier test by 38 in VN."}, "notes": ["The spectrum is that of independent particles, without local fields or spin–orbit coupling. The free electrons' damping isn't calculated, but taken as 0.1 eV. The transitions between bands are smeared by 0.1 eV, and their lifetimes, which would smooth peaks and dips, are left out.", "A reflectance is a flat surface's at normal incidence, and the colour is that of its mirror reflection in daylight. They and ε are means over polarisations. The film is free-standing and has that mean ε, and the sunlight is AM1.5G. The sphere is far smaller than the wavelength, and a value for a range is a mean over photon energy.", "These are the figures of the magnetic order that is given, and can change much with that order. The plasma energy and colour can be far off if the moments are false.", "The lowest plasmon is taken as the first energy at which ε₁ rises through zero with an ε₂ under 2, or under 5 if that zero is sharp.", "The remaining notes are on the crystal's structure and ground state.", "r²SCAN puts the magnetic metals Cr, Fe and Co too low in energy beside many of their compounds, so one that has been made can seem unstable, most of all where that element is among its competing phases.", "r²SCAN can give a metal moments that are too large, or that the real one lacks, and can choose the wrong order."], "values": {"unscreened_plasma_energy_of_free_electrons_eV": 5.26, "least_unscreened_plasma_energy_over_polarisations_eV": 4.97, "polarisation_of_plasmon_and_onset": "along a", "lowest_plasmon_eV": null, "interband_onset_eV": null, "reflectance_percent": {"450 nm": 63, "550 nm": 63, "633 nm": 63, "650 nm": 64}, "permittivity_at_633_nm": {"ε1": -7.0, "ε2": 26}, "interband_ε2": {"0.5 eV": 78, "0.75 eV": 49, "1 eV": 40, "1.25 eV": 37, "1.5 eV": 34, "2 eV": 26, "3 eV": 15, "5 eV": 5.4}, "plasmonic_quality_−ε1/ε2_at_633_nm": 0.27, "colour_CIELAB": {"L*": 83, "a*": 0, "b*": 0, "C*": 0}, "sunlight_absorbed_by_an_opaque_piece_percent": 33, "daylight_through_a_10_nm_film_percent": 17, "width_of_hyperbolic_range_eV": 0.0, "absorption_of_a_small_sphere_in_water_um2_per_um3": {"400 to 700 nm": 12, "700 to 1350 nm": 3.9}, "mean_interband_ε2_from_800_to_2500_nm": 44}, "structure": {"cell": {"a": 3.859, "b": 11.498, "c": 3.851}, "sites": [["Fe", "4i", 0, 0.3339, 0], ["Pd", "2c", 0.5, 0, 0.5], ["Pd", "4j", 0, 0.1697, 0.5], ["Pt", "2a", 0, 0, 0]], "relaxed_in": "r²SCAN", "starting_structure": "a calculated one from the Alexandria database"}, "ground_state": {"method": "r²SCAN", "program": "dft", "energy_above_hull_meV_per_atom": 37, "magnetic_order": "ferromagnetic"}, "notes_on_the_results": {"notes": ["The free electrons' plasma energy is 5.26 eV (5.8 along a, 5.0 along b and 5.0 along c). The plasmon is given for light polarised along a, where the crystal conducts best. That polarisation's ε₁ first rises through zero at 8.47 eV, but with an ε₂ of 2.6 that is too damped to count as a plasmon. With such a loss a zero counts only if its width is under a fifth of its energy, and this one's width is 7.38 eV. That polarisation has no plasmon up to 24 eV.", "For light polarised along a, the ε₂ of the transitions between bands is already over 1 at 0.3 eV, the lowest energy that is looked at, so no onset is given.", "At 633 nm, depending on the polarisation, it reflects 64% along a, 66% along b and 60% along c, a contrast of 6 points.", "The absorption of a small sphere of it in water has no strong, clear peak between 0.5 and 5 eV, but rises to 99 μm² per μm³ by 5 eV. The sphere's plasmon needs ε₁ near −3.5 and a small ε₂."]}, "run_times": {"this_property": ["r²SCAN single point with independent-particle optics (6 atoms, 972 k-points, 115 bands, k·p interpolation between the k-points, spin-polarised): 5.9 min on 4 vCPUs (Intel Xeon)."]}}